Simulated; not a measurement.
{"formula": "Ag3SbS4", "space_group": "Pmn2_1", "property": "surface energy and band edges", "of": {"face": "(1 1 0)", "termination": "Ag, with S at 0.10 Å beneath it as cut"}, "method": {"name": "r²SCAN on a slab", "program": "dft"}, "notes": ["The cut breaks 8.3 Ag–S (2.55 to 2.57 Å) bonds per nm², for the two new faces together.", "The slab is bare and stoichiometric. A learned potential (PET-OMat) chose its cut and starting positions, from which r²SCAN relaxed it.", "The values leave out spin–orbit coupling.", "The remaining notes are on the crystal's structure and ground state.", "r²SCAN puts Cu's and Ag's filled d levels too high, so such a compound's gap is typically 0.6 to 1.1 eV too narrow, and can close."], "caution": "Some of these results are doubtful; see the notes after them.", "values": {"surface_energy_J_per_m2": null, "ionisation_energy_eV": null, "electron_affinity_eV": null}, "structure": {"cell": {"a": 8.063, "b": 7.106, "c": 6.762}, "sites": [["Ag", "2a", 0, 0.1532, 0], ["Ag", "4b", 0.2424, 0.3209, 0.4792], ["Sb", "2a", 0, 0.8233, 0.4928], ["S", "2a", 0, 0.1339, 0.6206], ["S", "2a", 0, 0.8206, 0.1428], ["S", "4b", 0.2404, 0.6618, 0.6065]], "relaxed_in": "r²SCAN", "starting_structure": "a calculated one from the Open Quantum Materials Database", "slab": {"atoms": 32, "thickness_A": 10.7, "surface_cell": {"a": 6.76, "b": 10.75, "gamma": 90.0}}}, "ground_state": {"method": "r²SCAN", "program": "dft", "energy_above_hull_meV_per_atom": 9, "magnetic_order": "none"}, "notes_on_the_results": {"notes": ["More than 3.5 Å below the face, neighbouring atoms move 0.5 Å against each other as the slab relaxes, so it may no longer be a piece of this crystal. So its figures are unreliable, and none is given as a value."], "on_the_method": {"known_error": "None applies, since it gives no value."}}, "run_times": {"this_property": ["The learned potential PET-OMat, first guess at the structure, which DFT may not use (16 atoms): 11 s on 4 vCPUs (AMD EPYC).", "The learned potential PET-OMat, screening and relaxations of candidate slabs, 3 runs (at most 128 atoms): from 64 s (1 face) to 9.1 min (14 faces) on 16 vCPUs (AMD EPYC), summing to 11 min.", "r²SCAN relaxation in a fixed cell, 5 runs (cell with vacuum): from 26 s (32 atoms, 12 k-points, 5 steps) to 86 s (48 atoms, 16 k-points, 6 steps) on 16 vCPUs (AMD EPYC), summing to 4.1 min.", "r²SCAN single point, 5 runs (cell with vacuum): from 19 s (32 atoms, 20 k-points) to 44 s (48 atoms, 20 k-points) on 16 vCPUs (AMD EPYC), summing to 2.5 min.", "r²SCAN single point, 5 runs: from 33 s (16 atoms, 100 k-points) to 41 s (32 atoms, 9 k-points, cell with vacuum) on 4 vCPUs (AMD EPYC), summing to 3.0 min.", "r²SCAN single point with band energies, 2 runs (48 atoms, 20 k-points, bands at 16 k-points, cell with vacuum): 66 to 77 s each on 16 vCPUs (AMD EPYC).", "r²SCAN single point with band energies (16 atoms, 54 k-points, bands at 1 k-point): 22 s on 4 vCPUs (AMD EPYC).", "HSE06 single point with band energies (16 atoms, 54 k-points, bands at 1 k-point): 47 s on 16 vCPUs (AMD EPYC).", "HSE06 single point, 2 runs (32 atoms, cell with vacuum): 74 s (6 k-points) and 1.7 min (9 k-points) on 16 vCPUs (AMD EPYC).", "Together these used 6.7 vCPU-hours.", "These runs were for 3 cuts of its faces together."]}}